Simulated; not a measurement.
{"formula": "DyCuAs2", "space_group": "P4/nmm", "property": "surface energy and work function", "of": {"face": "(0 0 1)", "termination": "half a plane of As, with Dy at 2.33 Å beneath it as cut"}, "method": {"name": "r²SCAN on a slab", "program": "our DFT code", "known_error": "In our r²SCAN tests, work functions were 0.2 eV too low on average and up to 0.7 (37 faces of 16 crystals), and five elements' mean surface energies within 21% of measurement; compounds' are untested."}, "notes": ["The surface stress is rough: in our test on one face of a metal, it went from 0.8 to 1.9 N/m with the mesh and the thickness.", "The cut leaves half of one plane on each side, and a face that ends in a whole plane can have very different values.", "The cut breaks 26.6 Dy–As (3.03 Å) and 13.3 As–As (2.74 Å) bonds per nm², for the two new faces together.", "The slab is bare and stoichiometric. A learned potential (PET-OMat) chose its cut and starting positions, from which r²SCAN relaxed it. A reconstruction may have been missed, and no other thickness was tried.", "The remaining notes are on the crystal's structure and ground state.", "Dy is calculated as trivalent, with its 4f electrons held in the core, so their moment and levels are left out. Its PAW file is pslibrary's, regenerated with an added f projector that was set by agreement with VASP."], "values": {"surface_energy_J_per_m2": 1.07, "work_function_eV": 5.12, "tensile_surface_stress_averaged_over_directions_N_per_m": -0.2, "outer_atoms_move_out_from_slab_middle_A": {"As": {"least": -0.24, "greatest": 0.11}}}, "structure": {"origin_choice": 2, "cell": {"a": 3.878, "c": 9.87}, "sites": [["Dy", "2c", 0.25, 0.25, 0.2641], ["Cu", "2a", 0.75, 0.25, 0], ["As", "2b", 0.75, 0.25, 0.5], ["As", "2c", 0.25, 0.25, 0.8418]], "relaxed_in": "r²SCAN", "starting_structure": "a measured one from the Crystallography Open Database", "slab": {"atoms": 32, "thickness_A": 19.7, "surface_cell": {"a": 3.88, "b": 7.76, "gamma": 90.0}}}, "ground_state": {"method": "r²SCAN", "program": "our DFT code", "energy_above_hull_meV_per_atom": 0, "magnetic_order_without_4f_moments": "none"}, "run_times": {"this_property": ["The learned potential PET-OMat, first guess at the structure, which DFT may not use (8 atoms): 10 s on 4 vCPUs (AMD EPYC).", "The learned potential PET-OMat, screening and relaxations of candidate slabs, 3 runs (at most 112 atoms): from 30 s (1 face) to 2.0 min (12 faces) on 16 vCPUs, summing to 3.1 min.", "Our DFT code, r²SCAN relaxation in a fixed cell, 3 runs (cell with vacuum): from 25 s (24 atoms, 40 k-points, 7 steps) to 71 s (32 atoms, 30 k-points, 6 steps) on 16 vCPUs, summing to 2.7 min.", "Our DFT code, r²SCAN single point, 4 runs: from 22 s (16 atoms, 686 k-points) to 1.9 min (32 atoms, 70 k-points, cell with vacuum) on 16 vCPUs (Intel Xeon), summing to 5.1 min.", "Our DFT code, r²SCAN single point, 2 runs (8 atoms): 82 s (1,428 k-points) and 2.2 min (1,540 k-points) on 4 vCPUs (Intel Xeon).", "Together these used 3.1 vCPU-hours.", "These runs were for 3 cuts of its faces together."]}}